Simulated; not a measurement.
{"material": "Sb(0001) on In₂O₃(11−20) (corundum structure)", "family": "metal films on oxides and halides", "design": {"metal": "Sb(0001)", "substrate": "rh-In2O3(11-20)"}, "interface": "Sb(0001) on In₂O₃(11−20) (corundum structure)", "metal_structure": "α-arsenic", "model": "A clean film on a clean face, at 0 K. It is strained to a common cell with at least six of its atoms to a layer, and never to a smaller one or a multiple of that, even where the two lattices match, so it usually meets the face at many different sites. The work of adhesion is the work to part them, or twice the metal's surface energy if that is less. The contact angle follows from it by the Young–Dupré equation.", "method": "r²SCAN+rVV10 with PAW at 450 eV, in the DFT code. The learned potential PET-MAD searched for the face's reconstruction and the film's placing, and DFT relaxed the lowest that it found, with the ceramic's lower half held and the film's outer layers rigid. There is no dipole correction. Each material's crystal and surface energy, and an insulator's band edges, were calculated once beforehand, and aren't among this design's timed runs.", "check_against_measurements": {"summary": "The work of adhesion was compared with published wetting, mostly read at second hand (Harding 1970, Ogino 1973, Li 1992, Gladkikh 2015, and others). Nearly all is of liquid drops, whose works were divided by 0.78, the median ratio of the liquids' measured tensions to the calculated surface energies. On 46 pairs, changes were 0.73 J/m² off, against 0.84 for predicting none, but changes of substrate alone were no better than predicting none, and Fe, Co and Ni on silica came out about 1 J/m² too low. So the least change is supported only for a change of metal. A single contact angle, fitted to all pairs, does better, at 0.60. Pairs that reacted in the laboratory were left out, though some are allowed here, such as Ti on MgO. The angle was not scored, and the height and the barrier are unchecked. Three pairs that were found later, on Y₂O₃ and BaTiO₃, were missed by 0.4 to 0.6 J/m², and leave those figures nearly as they are. Only 16 of the listed crystals were compared, so the rest are unchecked, as are films of Sb, Bi and compounds.", "properties": {"work of adhesion": {"bar": "missed, with an error in a change of 0.73 J/m² where at most 0.45 was allowed, and 73% of signs right where 80% were needed", "least_change_taken_as_resolved": "0.8 J/m²"}}, "failed": {"a work of adhesion's change between two substrates": "an error in a change of 0.68 J/m², against a bar of 0.45 and 0.60 for predicting no change"}}, "warnings": ["To fit the cell, the film is strained by over 7% in one direction, far more than a thick film would hold. The work to part is that strained film's, while the metal's surface energy, which sets the contact angle and caps the work of adhesion, is the unstrained one.", "A barrier below about 1 eV may be no barrier at all, since r²SCAN's Fermi level stops near its own conduction edge, which lies up to 0.8 eV below HSE06's."], "caution": "Some of these results are doubtful; see the notes after them.", "work_of_adhesion_J_per_m2": 0.54, "work_to_part_J_per_m2": 0.54, "work_to_part_before_sides_relax_J_per_m2": 0.7, "work_to_part_by_PET_MAD_J_per_m2": 0.32, "given_back_as_sides_relax_J_per_m2": {"film": 0.04, "ceramic": 0.11}, "contact_angle_degrees": 36, "metal_surface_energy_J_per_m2": 0.3, "ceramic_surface_energy_mean_of_both_faces_J_per_m2": 1.7, "first_layer_above_highest_ceramic_atom_angstrom": 2.06, "first_layer_to_nearest_ceramic_atom": {"Sb–O": {"least_angstrom": 2.23, "mean_angstrom": 2.89, "film_atoms": 8, "film_atoms_near_the_least": 2, "near_means_within_angstrom": 0.35}, "Sb–In": {"least_angstrom": 3.0, "mean_angstrom": 3.32, "film_atoms": 8, "film_atoms_near_the_least": 4, "near_means_within_angstrom": 0.35}}, "in_the_top_angstrom_of_a_cell_of_the_bare_face": "3 O and 4 In", "area_angstrom2": 137.9, "film_principal_strains": [0.0794, -0.0153], "angle_as_laid_between_film_shortest_in_plane_bond_and_face_shortest_repeat_degrees": 0.0, "k_mesh": [3, 2, 1], "electron_barrier_with_HSE06_edges_eV": -0.38, "ceramic_HSE06_gap_on_its_mesh_eV": 2.8, "barrier_range_over_the_middle_atoms_eV": 0.63, "barrier_definition": "The bulk's HSE06 conduction edge, lined up on the electrostatic potential at the slab's middle atoms, less the slab's r²SCAN+rVV10 Fermi level. The range is the span of those atoms' line-ups. That span is between single sites of a thin, relaxed slab, and isn't the mean's error. In 173 test designs the innermost atoms alone moved the mean by at most about 0.25 eV.", "bulk_HSE06_and_r2SCAN_edges_seconds_on_16_CPUs": 55, "crystals": ["Sb is indexed in R-3m, with a = 4.328 Å, c = 11.344 Å, as DFT relaxed it. It started from the Crystallography Open Database's entry 9009655, which PET-MAD relaxed first."], "structure_relaxed_by_PET_MAD": {"cell_angstrom": [[-7.975, 0.0, 0.0], [-1.192, -17.294, 0.0], [0.0, 0.0, 29.666]], "elements": ["O", "O", "O", "O", "O", "O", "O", "O", "O", "In", "In", "In", "In", "In", "In", "In", "In", "In", "In", "In", "In", "O", "O", "O", "O", "O", "O", "O", "O", "O", "O", "O", "O", "O", "O", "O", "O", "O", "O", "In", "In", "In", "In", "In", "In", "In", "In", "In", "In", "In", "In", "O", "O", "O", "O", "O", "O", "O", "O", "O", "O", "O", "O", "O", "O", "O", "O", "O", "O", "In", "In", "In", "In", "In", "In", "In", "In", "In", "In", "In", "In", "O", "O", "O", "O", "O", "O", "O", "O", "O", "Sb", "Sb", "Sb", "Sb", "Sb", "Sb", "Sb", "Sb", "Sb", "Sb", "Sb", "Sb", "Sb", "Sb", "Sb", "Sb", "Sb", "Sb", "Sb", "Sb", "Sb", "Sb", "Sb", "Sb", "Sb", "Sb", "Sb", "Sb", "Sb", "Sb", "Sb", "Sb", "Sb", "Sb", "Sb", "Sb", "Sb", "Sb", "Sb", "Sb", "Sb", "Sb", "Sb", "Sb", "Sb", "Sb", "Sb", "Sb"], "positions_angstrom": [[-3.851, -11.587, 5.5], [-3.454, -5.822, 5.5], [-3.057, -0.058, 5.5], [-5.483, -8.891, 5.596], [-5.086, -3.127, 5.596], [-5.881, -14.656, 5.596], [-8.126, -7.645, 5.654], [-7.729, -1.881, 5.654], [-8.523, -13.41, 5.654], [-3.757, -9.762, 6.477], [-3.36, -3.998, 6.477], [-4.154, -15.527, 6.477], [-1.683, -6.61, 6.415], [-1.286, -0.846, 6.415], [-2.081, -12.375, 6.415], [-5.181, -6.949, 6.22], [-4.784, -1.184, 6.22], [-5.578, -12.713, 6.22], [-7.486, -9.426, 6.447], [-7.089, -3.662, 6.447], [-7.883, -15.191, 6.447], [-3.456, -7.819, 7.247], [-3.059, -2.055, 7.247], [-3.853, -13.584, 7.247], [-1.571, -10.202, 6.888], [-1.174, -4.437, 6.888], [-1.968, -15.966, 6.888], [-6.647, -11.291, 7.271], [-6.25, -5.526, 7.271], [-7.044, -17.056, 7.271], [-6.567, -8.587, 8.182], [-6.17, -2.822, 8.182], [-6.965, -14.352, 8.182], [-1.292, -6.637, 8.562], [-0.895, -0.872, 8.562], [-1.69, -12.401, 8.562], [-3.905, -10.669, 8.458], [-3.508, -4.905, 8.458], [-4.302, -16.434, 8.458], [-7.32, -7.002, 9.194], [-6.923, -1.238, 9.194], [-7.718, -12.767, 9.194], [-5.834, -10.291, 9.194], [-5.437, -4.527, 9.194], [-6.232, -16.056, 9.194], [-1.847, -10.291, 9.194], [-1.45, -4.527, 9.194], [-2.244, -16.056, 9.194], [-3.333, -7.002, 9.194], [-2.935, -1.238, 9.194], [-3.73, -12.767, 9.194], [-7.874, -10.639, 9.88], [-7.482, -4.89, 9.861], [-8.279, -16.392, 9.861], [-5.258, -6.642, 9.955], [-4.867, -0.868, 9.984], [-5.656, -12.412, 9.963], [-2.67, -8.735, 10.288], [-2.18, -2.94, 10.214], [-2.85, -14.424, 10.22], [-2.863, -11.766, 11.092], [-2.531, -6.046, 11.188], [-2.068, -0.176, 11.126], [-5.682, -9.502, 11.183], [-5.292, -3.788, 11.188], [-6.1, -15.355, 11.205], [-7.578, -7.113, 11.467], [-7.232, -1.346, 11.452], [-7.988, -12.885, 11.509], [-3.986, -10.428, 12.133], [-3.564, -4.611, 12.293], [-4.467, -16.292, 12.352], [-1.59, -7.84, 11.883], [-1.294, -2.078, 11.926], [-2.054, -13.61, 11.975], [-5.44, -7.558, 11.894], [-5.082, -1.836, 11.926], [-5.808, -13.4, 11.892], [-7.506, -10.741, 12.007], [-7.09, -4.916, 11.98], [-7.917, -16.524, 11.928], [-3.782, -8.517, 13.032], [-3.274, -2.562, 12.762], [-4.036, -14.267, 12.762], [-1.075, -9.623, 12.752], [-0.583, -3.819, 12.819], [-1.082, -15.222, 13.068], [-5.669, -11.573, 12.868], [-5.328, -5.775, 12.928], [-6.275, -17.337, 13.013], [-6.598, -2.199, 15.034], [-10.426, 0.052, 15.133], [-6.987, -6.505, 15.197], [-10.761, -4.387, 15.214], [-7.29, -10.705, 15.269], [-11.127, -8.636, 15.137], [-7.692, -14.976, 14.871], [-11.304, -12.861, 15.101], [-11.999, -2.09, 16.502], [-7.736, 0.118, 16.414], [-12.348, -6.448, 16.599], [-8.109, -4.229, 16.582], [-12.631, -10.745, 16.612], [-8.332, -8.511, 16.781], [-12.744, -14.986, 16.494], [-8.763, -12.888, 16.604], [-9.447, -1.977, 18.874], [-5.31, 0.185, 18.874], [-9.745, -6.3, 18.874], [-5.608, -4.139, 18.874], [-10.043, -10.624, 18.874], [-5.906, -8.462, 18.874], [-10.341, -14.947, 18.874], [-6.204, -12.786, 18.874], [-6.788, -1.977, 20.384], [-10.627, 0.185, 20.384], [-7.086, -6.3, 20.384], [-10.925, -4.139, 20.384], [-7.384, -10.624, 20.384], [-11.223, -8.462, 20.384], [-7.682, -14.947, 20.384], [-11.521, -12.786, 20.384], [-12.105, -1.977, 22.656], [-7.969, 0.185, 22.656], [-12.403, -6.3, 22.656], [-8.267, -4.139, 22.656], [-12.701, -10.624, 22.656], [-8.564, -8.462, 22.656], [-12.999, -14.947, 22.656], [-8.862, -12.786, 22.656], [-9.447, -1.977, 24.166], [-5.31, 0.185, 24.166], [-9.745, -6.3, 24.166], [-5.608, -4.139, 24.166], [-10.043, -10.624, 24.166], [-5.906, -8.462, 24.166], [-10.341, -14.947, 24.166], [-6.204, -12.786, 24.166]]}, "structure_relaxed_by_DFT": {"cell_angstrom": [[-7.975, 0.0, 0.0], [-1.192, -17.294, 0.0], [0.0, 0.0, 29.666]], "elements": ["O", "O", "O", "O", "O", "O", "O", "O", "O", "In", "In", "In", "In", "In", "In", "In", "In", "In", "In", "In", "In", "O", "O", "O", "O", "O", "O", "O", "O", "O", "O", "O", "O", "O", "O", "O", "O", "O", "O", "In", "In", "In", "In", "In", "In", "In", "In", "In", "In", "In", "In", "O", "O", "O", "O", "O", "O", "O", "O", "O", "O", "O", "O", "O", "O", "O", "O", "O", "O", "In", "In", "In", "In", "In", "In", "In", "In", "In", "In", "In", "In", "O", "O", "O", "O", "O", "O", "O", "O", "O", "Sb", "Sb", "Sb", "Sb", "Sb", "Sb", "Sb", "Sb", "Sb", "Sb", "Sb", "Sb", "Sb", "Sb", "Sb", "Sb", "Sb", "Sb", "Sb", "Sb", "Sb", "Sb", "Sb", "Sb", "Sb", "Sb", "Sb", "Sb", "Sb", "Sb", "Sb", "Sb", "Sb", "Sb", "Sb", "Sb", "Sb", "Sb", "Sb", "Sb", "Sb", "Sb", "Sb", "Sb", "Sb", "Sb", "Sb", "Sb"], "positions_angstrom": [[-3.851, -11.587, 5.5], [-3.454, -5.822, 5.5], [-3.057, -0.058, 5.5], [-5.483, -8.891, 5.596], [-5.086, -3.127, 5.596], [-5.881, -14.656, 5.596], [-8.126, -7.645, 5.654], [-7.729, -1.881, 5.654], [-8.523, -13.41, 5.654], [-3.757, -9.762, 6.477], [-3.36, -3.998, 6.477], [-4.154, -15.527, 6.477], [-1.683, -6.61, 6.415], [-1.286, -0.846, 6.415], [-2.081, -12.375, 6.415], [-5.181, -6.949, 6.22], [-4.784, -1.184, 6.22], [-5.578, -12.713, 6.22], [-7.486, -9.426, 6.447], [-7.089, -3.662, 6.447], [-7.883, -15.191, 6.447], [-3.456, -7.819, 7.247], [-3.059, -2.055, 7.247], [-3.853, -13.584, 7.247], [-1.571, -10.202, 6.888], [-1.174, -4.437, 6.888], [-1.968, -15.966, 6.888], [-6.647, -11.291, 7.271], [-6.25, -5.526, 7.271], [-7.044, -17.056, 7.271], [-6.567, -8.587, 8.182], [-6.17, -2.822, 8.182], [-6.965, -14.352, 8.182], [-1.292, -6.637, 8.562], [-0.895, -0.872, 8.562], [-1.69, -12.401, 8.562], [-3.905, -10.669, 8.458], [-3.508, -4.905, 8.458], [-4.302, -16.434, 8.458], [-7.32, -7.002, 9.194], [-6.923, -1.238, 9.194], [-7.718, -12.767, 9.194], [-5.834, -10.291, 9.194], [-5.437, -4.527, 9.194], [-6.232, -16.056, 9.194], [-1.847, -10.291, 9.194], [-1.45, -4.527, 9.194], [-2.244, -16.056, 9.194], [-3.333, -7.002, 9.194], [-2.935, -1.238, 9.194], [-3.73, -12.767, 9.194], [-7.873, -10.637, 9.863], [-7.48, -4.884, 9.848], [-8.277, -16.397, 9.84], [-5.261, -6.644, 9.943], [-4.869, -0.875, 9.964], [-5.658, -12.417, 9.951], [-2.65, -8.72, 10.251], [-2.168, -2.929, 10.187], [-2.854, -14.419, 10.199], [-2.865, -11.742, 11.06], [-2.532, -6.016, 11.15], [-2.079, -0.156, 11.078], [-5.681, -9.507, 11.172], [-5.282, -3.781, 11.174], [-6.097, -15.357, 11.18], [-7.593, -7.112, 11.449], [-7.246, -1.347, 11.431], [-7.999, -12.88, 11.49], [-3.994, -10.437, 12.153], [-3.556, -4.602, 12.31], [-4.465, -16.285, 12.347], [-1.619, -7.827, 11.875], [-1.303, -2.056, 11.905], [-2.077, -13.601, 11.967], [-5.466, -7.553, 11.892], [-5.094, -1.829, 11.917], [-5.844, -13.403, 11.894], [-7.517, -10.731, 11.998], [-7.094, -4.899, 11.974], [-7.932, -16.505, 11.923], [-3.774, -8.482, 12.976], [-3.269, -2.538, 12.72], [-4.058, -14.249, 12.732], [-1.107, -9.628, 12.714], [-0.62, -3.822, 12.77], [-1.145, -15.225, 13.016], [-5.69, -11.57, 12.86], [-5.347, -5.753, 12.913], [-6.28, -17.325, 12.982], [-6.538, -2.195, 14.968], [-10.406, 0.063, 15.1], [-6.958, -6.531, 15.179], [-10.73, -4.417, 15.199], [-7.267, -10.681, 15.243], [-11.064, -8.628, 15.09], [-7.582, -14.922, 14.784], [-11.311, -12.84, 15.059], [-11.951, -2.1, 16.471], [-7.654, 0.155, 16.313], [-12.315, -6.468, 16.582], [-8.04, -4.219, 16.548], [-12.607, -10.721, 16.583], [-8.341, -8.509, 16.774], [-12.788, -14.963, 16.444], [-8.72, -12.882, 16.55], [-9.445, -1.975, 18.822], [-5.308, 0.187, 18.822], [-9.743, -6.298, 18.822], [-5.606, -4.136, 18.822], [-10.041, -10.622, 18.822], [-5.904, -8.46, 18.822], [-10.339, -14.945, 18.822], [-6.202, -12.783, 18.822], [-6.787, -1.975, 20.332], [-10.626, 0.187, 20.332], [-7.085, -6.298, 20.332], [-10.923, -4.136, 20.332], [-7.382, -10.622, 20.332], [-11.221, -8.46, 20.332], [-7.68, -14.945, 20.332], [-11.519, -12.783, 20.332], [-12.104, -1.975, 22.604], [-7.967, 0.187, 22.604], [-12.402, -6.298, 22.604], [-8.265, -4.136, 22.604], [-12.7, -10.622, 22.604], [-8.563, -8.46, 22.604], [-12.997, -14.945, 22.604], [-8.861, -12.783, 22.604], [-9.445, -1.975, 24.114], [-5.308, 0.187, 24.114], [-9.743, -6.298, 24.114], [-5.606, -4.136, 24.114], [-10.041, -10.622, 24.114], [-5.904, -8.46, 24.114], [-10.339, -14.945, 24.114], [-6.202, -12.783, 24.114]]}, "notes_on_the_results": {"known_limit": "The work to part is the strained film's, while the metal's surface energy is the unstrained one. The contact angle, the cap on the work of adhesion and any interface energy therefore mix the two, and may be biased where the strain changes the film's area by over 5%, as it does in this cell. The size of that bias wasn't calculated. The size of a negative barrier is unsure. Such a value says only that this method finds no barrier, with r²SCAN+rVV10's Fermi level above even HSE06's bulk conduction edge. Electrons can then enter the ceramic and bend its bands over 1 to 3 nm, so the value depends on the depth at which it's read, which here is the middle of a thin slab. On TiO₂ and titanates, and less so on NaTaO₃ and WO₃, a negative value may come more from the line-up than from bending, as it depends on which atoms place the edge. Which atoms place the edge correctly wasn't established."}, "run_times": ["search of a film's placings with PET-MAD (138 atoms): 107 s on 16 vCPUs (Intel Xeon).", "r²SCAN+rVV10 relaxation of a slab, 5 runs (48 to 138 atoms): 48 to 372 s each on 16 vCPUs (AMD EPYC, Intel Xeon).", "r²SCAN+rVV10 levels of a slab (138 atoms): 132 s on 16 vCPUs (AMD EPYC)."]}